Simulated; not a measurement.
{"formula": "Rb4LiPa3Te8", "space_group": "R-3m", "property": "orbital make-up of the electronic states", "method": {"name": "r²SCAN+rVV10, with Löwdin's projections of the states", "program": "our DFT code", "known_error": "In our tests on 61 crystals, our DFT code and VASP agreed within 0.05 eV on a centre and 1 point on a share nine times in ten, but another choice of orbitals often changes a share by 10 to 60% of itself, and typically moves a centre by 0.1 eV, or by 0.3 for an early metal's d and 0.7 for a metal's p."}, "notes": ["Our DFT code projects the states on free atoms' orbitals, made orthogonal by Löwdin's method, and our own script averages over energy, so counts and shares are approximate.", "A shell's centre is the mean energy of the middle 80% of its filled states, over all its element's atoms, and its marks are the means around their 10% and 90% points. Its count includes its share of the bonds, so a formally empty shell has one too.", "Energies are from the Fermi level, and states are counted down to −12 eV, or −17 for Rb 4p, Pa 6d, Te 5s and Te 5p. A shell may have gaps between its marks, so its centre is a mean and needn't be a level. Weight in a distant band can pull a mark far out, and the centre too.", "In reality the 5f states of Pa are much changed by spin–orbit coupling and by correlation, which are left out, so their figures are only a rough guide.", "Densities of states are of both spins, and are converged to about 5%, except beside narrow peaks and in dips. Those at the Fermi level are averaged over about 0.1 eV, so beside a steep edge they take in its tail.", "The empty d shell of Rb isn't projected on, though those of Ca, Sr and Ba are. So the other atoms' figures take in part of that weight, and can read up to about a fifth higher than they would beside one of those three.", "The rest of the states lies in shells that aren't named, such as most elements' outer s, or in no orbital, as between the atoms. Most metals' empty p shells aren't projected on, so their neighbours' counts and shares take in part of that weight.", "The d shell of Pa is wide enough to take in part of the neighbours' states, so its weight in the filled states and at the Fermi level can be too high.", "These states are calculated without spin–orbit coupling, which would split Rb 4p and Te 5p.", "The remaining notes are on the crystal's structure and ground state.", "Few compounds of Pa have been made, so a missing competing phase is likelier than usual.", "A partly filled 5f shell has several states in r²SCAN, and a calculation can end in one that is up to 0.1 eV per atom above the lowest, with another gap and another ranking of the magnetic orders. In our tests, r²SCAN's volumes for metals with moments on uranium, plutonium or americium ran from 6% too small to 15% too large.", "The ground state's moments on protactinium are the spins alone, without the orbital moments that spin–orbit coupling brings. The real moments on protactinium, and their order, may be quite different, and in many such metals they vanish.", "DFT can miss strong correlation in the 5f bands of protactinium, so the real states at the Fermi level may be quite different.", "r²SCAN+rVV10 can give a metal moments that are too large, or that the real one lacks, and can choose the wrong order."], "caution": "The crystal's structure or ground state is in some doubt; see the notes after the results.", "values": {"filled_shells": {"Rb 4p": {"electrons_per_atom": 6.0, "centre_eV": -12.35, "lower_mark_eV": -12.6, "upper_mark_eV": -11.8}, "Pa 6d": {"electrons_per_atom": 2.4, "centre_eV": null, "lower_mark_eV": null, "upper_mark_eV": -2.0}, "Pa 5f": {"electrons_per_atom": 1.9, "centre_eV": -0.8, "lower_mark_eV": -2.7, "upper_mark_eV": -0.1}, "Te 5s": {"electrons_per_atom": 1.7, "centre_eV": -11.12, "lower_mark_eV": -12.0, "upper_mark_eV": -10.5}, "Te 5p": {"electrons_per_atom": 4.7, "centre_eV": -2.77, "lower_mark_eV": -3.9, "upper_mark_eV": -1.8}}, "states_at_the_fermi_level_per_eV_per_atom": 0.45, "mean_states_per_eV_per_atom_in_ranges_from_the_fermi_level": {"−1.5 to 0 eV": 0.18, "−0.3 to 0 eV": 0.84, "0 to 0.3 eV": 0.32, "0 to 1.5 eV": 1.23}, "shares_at_the_fermi_level_percent": {"Pa 5f": 72, "Pa 6d": 20, "Te 5p": 4, "Te 5s": 1, "the rest": 3}, "states_at_the_fermi_level_per_eV_per_atom_of_its_element": {"Pa 6d": 0.48, "Pa 5f": 1.74, "Te 5s": 0.005, "Te 5p": 0.04}}, "structure": {"cell": {"a": 9.018, "c": 25.431}, "sites": [["Rb", "3a", 0, 0, 0], ["Rb", "9e", 0.5, 0, 0], ["Li", "3b", 0, 0, 0.5], ["Pa", "9d", 0.5, 0, 0.5], ["Te", "6c", 0, 0, 0.236], ["Te", "18h", 0.1655, 0.8345, 0.0996]], "relaxed_in": "r²SCAN+rVV10", "starting_structure": "a calculated one from the Alexandria database"}, "ground_state": {"method": "r²SCAN+rVV10", "program": "our DFT code", "energy_above_hull_meV_per_atom": 29, "magnetic_order": "ferromagnetic", "kind_of_order_is_decided_in_this_method": false}, "notes_on_the_results": {"notes": ["Part of Pa 6d lies far down, among the s bands, which pull its lower mark down to −10.9 eV, and can pull its centre too, which comes out at −3.97 eV, so neither is given as a value.", "Within 1.5 eV of the Fermi level the density of states, per eV and atom and averaged over about 0.1 eV, is highest (3.32) at +1.40 eV. Unaveraged, it is under 0.002, as in a gap or a very light band, from about −1.43 to −0.28 eV.", "The remaining notes are on the crystal's structure and ground state.", "The magnetic order is undecided, since the lowest states are too close to rank with confidence.", "The gap depends on the order: in r²SCAN+rVV10 and on the same k-points, another state, with opposed spins and no net moment, has a gap of 0.30 eV.", "Spin–orbit coupling takes the ground state's density of states at the Fermi level from 0.45 to 0.57 per eV per atom."]}, "run_times": {"this_property": ["Our DFT code, r²SCAN+rVV10 single point with density of states (16 atoms, 5×5×5 k-mesh, 9×9×9 k-mesh for the density of states, spin-polarised): 4.2 min on 16 vCPUs (Intel Xeon)."]}}